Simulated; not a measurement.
{"formula": "TiAuGa", "space_group": "F-43m", "property": "elastic stiffness", "method": {"name": "r²SCAN, from the stresses under strains of about 1% with the atoms relaxed, at 0 K", "program": "dft", "known_error": "In our tests of r²SCAN on semiconductors and insulators without moments, the bulk modulus was typically 6% from the measured one (167 crystals), and the shear modulus 4%, mostly too high (57)."}, "notes": ["The constants are the independent ones, in Voigt's notation.", "The first three moduli are a polycrystal's, as Hill's means of Reuss's and Voigt's bounds, and they give the sound speeds and the Debye temperature. The hydrostatic bulk modulus is a single crystal's, in the limit of zero pressure. The minimum conductivity is Cahill's estimate of what vibrations alone would carry in the same solid fully disordered, at high temperature, and isn't the crystal's.", "An elastically stable crystal can still have unstable vibrations.", "The values leave out spin–orbit coupling.", "The remaining notes are on the crystal's structure and ground state.", "In an intermetallic compound, boride, carbide or silicide of a transition metal, the gap in r²SCAN can be too wide as well as too narrow.", "With spin–orbit coupling a gap in r²SCAN is usually too narrow, so it needn't be nearer the real one than the gap without."], "caution": "The crystal's structure or ground state is in some doubt; see the notes after the results.", "structure": {"cell": {"a": 6.049}, "sites": [["Ti", "4a", 0, 0, 0], ["Au", "4c", 0.25, 0.25, 0.25], ["Ga", "4b", 0.5, 0.5, 0.5]], "relaxed_in": "r²SCAN", "starting_structure": "a calculated one from the Alexandria database"}, "values": {"bulk_modulus_GPa": 132, "shear_modulus_GPa": 51.7, "young_modulus_GPa": 137, "poisson_ratio": 0.33, "elastically_stable": true, "elastic_constants_GPa": {"C11": 173, "C12": 112, "C44": 73.1}, "density_g_per_cm3": 9.44, "hydrostatic_bulk_modulus_GPa": 132, "bulk_modulus_bounds_GPa": [132, 132], "shear_modulus_bounds_GPa": [47.2, 56.2], "universal_anisotropy_index": 0.96, "bulk_over_shear_modulus": 2.56, "young_moduli_along_x_y_z_GPa": [85.9, 85.9, 85.9], "linear_compressibilities_along_x_y_z_per_TPa": [2.52, 2.52, 2.52], "longitudinal_sound_speed_km_per_s": 4.62, "transverse_sound_speed_km_per_s": 2.34, "mean_sound_speed_km_per_s": 2.62, "debye_temperature_K": 296, "minimum_lattice_thermal_conductivity_W_per_m_K": 0.74}, "ground_state": {"method": "r²SCAN", "program": "dft", "energy_above_hull_meV_per_atom": 17, "magnetic_order": "none"}, "notes_on_the_results": {"notes": ["The remaining notes are on the crystal's structure and ground state.", "The crystal lies 17 meV per atom above another structure of this formula, one from our own calculations in space group P6_3mc."]}, "run_times": {"this_property": ["r²SCAN relaxation in a fixed cell for the elastic constants, 2 runs (3 atoms, 1,024 k-points, 4 steps): 29 to 33 s each on 4 vCPUs (Intel Xeon)."]}}